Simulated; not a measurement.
{"formula": "Ag2SiTe2Se", "space_group": "Cmc2_1", "property": "large polarons", "method": {"name": "r²SCAN+rVV10, by Fröhlich's model and Feynman's solution of it, from the band masses, the Born charges and the vibrations at Γ, with the response to a field in r²SCAN", "program": "dft", "known_error": "In our tests on six simple semiconductors and halides, the electrons' coupling lay within 20% of the value that follows from measurements in five (listed by Devreese, arXiv:cond-mat/0004497) and was half of it in CuCl (whose measured phonon we took from memory), and holes, edges of d or f bands and compounds of Pb, Bi or Po weren't tested."}, "notes": ["Spin–orbit coupling is left out. Where an edge is made of the levels of Te or Se, other than s levels, it can change that carrier's mass severalfold, and the other values change with the mass.", "Masses are in electron masses, at the polar phonons' energy from each band edge, and α is the Fröhlich coupling. The model leaves out short-range forces, which can trap a carrier whatever its α.", "Here k is in the reciprocal vectors of the cell that is given.", "The remaining notes are on the crystal's structure and ground state.", "r²SCAN+rVV10 puts Cu's and Ag's filled d levels too high, so such a compound's gap is typically 0.6 to 1.1 eV too narrow, and can close."], "caution": "Some of these results are doubtful; see the notes after them.", "structure": {"cell": {"a": 13.035, "b": 7.463, "c": 6.873}, "sites": [["Ag", "8b", 0.1475, 0.1585, 0], ["Si", "4a", 0, 0.355, 0.4885], ["Te", "8b", 0.1591, 0.1973, 0.3965], ["Se", "4a", 0, 0.3593, 0.8442]], "relaxed_in": "r²SCAN+rVV10", "starting_structure": "a calculated one from the Alexandria database"}, "values": {"electron_frohlich_coupling": 0.207, "electron_polaron_binding_meV": 4.7, "electron_polaron_mass_m_e": 0.13, "hole_frohlich_coupling": 0.446, "hole_polaron_binding_meV": 10, "hole_polaron_mass_m_e": 0.63, "mean_longitudinal_polar_phonon_meV": 22}, "ground_state": {"method": "r²SCAN+rVV10", "program": "dft", "energy_above_hull_meV_per_atom": 69, "magnetic_order": "none"}, "notes_on_the_results": {"notes": ["ε∞ is 9.71 and ε₀ is 12.2, and 1/ε∞ − 1/ε₀, as a mean over directions, is 0.0213. The longitudinal polar modes that screen most lie between 11 and 48 meV. One mean stands for them only roughly.", "Electrons, at Γ: the conductivity mass is 0.13, and α uses ⟨√m⟩² = 0.14. Summed over the polar modes, α is 0.21, and with a mean phonon of 22 meV the length √(ħ/2mω) is 35.2 Å. The polaron is bound by 4.7 meV, and its mass is 0.13.", "Holes, at a point near k = (1, 0.2, 0): the conductivity mass is 0.58, and α uses ⟨√m⟩² = 0.64. Summed over the polar modes, α is 0.45, and with a mean phonon of 23 meV the length √(ħ/2mω) is 16.3 Å. The polaron is bound by 10.2 meV, and its mass is 0.63. With the band's anisotropy, the coupling is taken to add to the polaron's mass as α = 0.50 would in a round band. By direction and band, the masses run from about 0.33 to 1.0 or more, so one mass stands for them only roughly. At 0.17 Å⁻¹ from this edge the band is still within 0.03 eV of it, where even the heaviest fitted mass would put it 0.11 eV away. So the band is flatter along that way than the model takes it to be, or has another valley there, and these carriers' values are rough.", "The lowest vibration at Γ, at 20 cm⁻¹, is too near zero to tell whether the crystal would distort.", "With so narrow a calculated gap, ε∞ and a light band's mass can be far off, and the polarons' values with them."]}, "run_times": {"this_property": ["r²SCAN+rVV10 finite-difference Γ-point phonons with their ground state (12 atoms, 72 k-points): 3.0 min on 16 vCPUs (AMD EPYC).", "r²SCAN DFPT permittivity and Born charges with their ground state (12 atoms, 72 k-points, 252-point k-mesh for the density and further k-points of its own for the field's response): 4.8 min on 16 vCPUs (AMD EPYC).", "r²SCAN+rVV10 single point with band energies, 2 runs (12 atoms, 72 k-points): 26 s (bands at 56 k-points) and 28 s (bands at 98 k-points) on 16 vCPUs (AMD EPYC).", "r²SCAN+rVV10 single point with band energies (12 atoms, 72 k-points, bands at 11 k-points): 32 s on 4 vCPUs (AMD EPYC).", "Together these used 2.3 vCPU-hours."]}}